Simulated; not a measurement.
{"formula": "Bi2TeO6", "space_group": "Cmce", "property": "effective masses", "method": {"name": "r²SCAN without spin–orbit coupling or phonons, as the bare bands' conductivity masses, averaged over each edge's carriers at 300 K", "program": "The DFT code and BoltzTraP2 26.3.1", "known_error": "In our tests against HSE06 with spin–orbit coupling, r²SCAN's mean masses were 8% off for the electrons of 12 semiconductors and 13% off for the holes of nine, which were mostly too light."}, "notes": ["A carrier's mass is the harmonic mean over directions.", "The distance to the next band is the least at one k-point, among the states within 0.1 eV of the edge.", "Spin–orbit coupling on its heavy atoms can change the masses markedly.", "Coordinates of k are in the reciprocal axes of the conventional cell.", "The remaining notes are on the crystal's structure and ground state.", "A real form can lie above another if it is made at high pressure or temperature. DFT can also misrank two forms, as r²SCAN puts rutile above anatase, and hcp Co above bcc."], "values": {"electron_mass_mₑ": 0.51, "electron_masses_by_direction_mₑ": {"along a": 0.49, "along c": 0.52, "along b": 0.53}, "electron_density_of_states_mass_mₑ": 0.49, "effective_density_of_conduction_states_at_300_K_per_cm3": 8.7e+18, "conduction_bottom_at": "zone-boundary point k = (0, 1, 0)", "distance_to_the_next_conduction_band_eV": 1.57, "hole_mass_mₑ": 2.8, "hole_masses_by_direction_mₑ": {"along b": 1.5, "along c": 4.7, "along a": 5.5}, "hole_density_of_states_mass_mₑ": 6.9, "effective_density_of_valence_states_at_300_K_per_cm3": 4.6e+20, "valence_top_at": "near k = (0.19, 1, 0.08)", "distance_to_the_next_valence_band_eV": 0.17}, "structure": {"cell": {"a": 5.387, "b": 16.665, "c": 5.386}, "sites": [["Bi", "8f", 0, 0.1729, 0.4869], ["Te", "4a", 0, 0, 0], ["O", "8e", 0.25, 0.2483, 0.25], ["O", "8e", 0.25, 0.4721, 0.25], ["O", "8f", 0, 0.1094, 0.0778]], "relaxed_in": "r²SCAN", "starting_structure": "a calculated one from the Materials Project"}, "ground_state": {"method": "r²SCAN", "program": "dft", "energy_above_hull_meV_per_atom": 8, "magnetic_order": "none"}, "notes_on_the_results": {"notes": ["The remaining notes are on the crystal's structure and ground state.", "The crystal lies 8 meV per atom above another structure of this formula, one from our own calculations in space group P2_1/c.", "Without spin–orbit coupling, a wide gap in r²SCAN of an oxide of Bi is typically within about 10% of the measured edge of absorption."]}, "run_times": {"this_property": ["r²SCAN single point with band energies, 5 runs (18 atoms, 36 k-points): from 7 s (bands at 50 k-points) to 29 s (bands at 320 k-points) on 16 vCPUs, summing to 1.8 min.", "r²SCAN single point with band energies (18 atoms, 36 k-points, bands at 1 k-point): 4 s on 4 vCPUs (AMD EPYC).", "BoltzTraP2, band interpolation and Boltzmann transport (18 atoms, 5 bands, 541 irreducible k-points): 5 s on 4 vCPUs (AMD EPYC).", "Together these used 30 vCPU-minutes."]}}